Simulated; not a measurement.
{"formula": "La2Rh3IrP4", "space_group": "P-4m2", "property": "Mössbauer parameters", "of": {"nucleus": "193Ir"}, "method": {"name": "r²SCAN", "program": "dft", "known_error": "These runs use's own PAW data, which differ from the ground state's."}, "notes": ["Spin–orbit coupling is left out, which can move the gradients at and beside Ir. In our tests it moved some heavy elements' by next to nothing, and Bi's in Bi₂Se₃ by over half."], "structure": {"cell": {"a": 4.185, "c": 9.661}, "sites": [["La", "2g", 0, 0.5, 0.2586], ["Rh", "1a", 0, 0, 0], ["Rh", "2g", 0, 0.5, 0.6103], ["Ir", "1b", 0.5, 0.5, 0], ["P", "1c", 0.5, 0.5, 0.5], ["P", "1d", 0, 0, 0.5], ["P", "2g", 0, 0.5, 0.8627]], "relaxed_in": "r²SCAN", "starting_structure": "a calculated one from the Alexandria database"}, "values": {"sites": {"Ir": {"isomer_shift_mm_per_s": -0.88, "quadrupole_splitting_mm_per_s": -2.78, "Vzz_1e21_V_per_m2": -18.0, "asymmetry": 0, "Vzz_axis": "along c"}}}, "ground_state": {"method": "r²SCAN", "program": "dft", "energy_above_hull_meV_per_atom": 25, "magnetic_order": "none"}, "notes_on_the_results": {"notes": ["The parameters are for atoms at rest. Velocities are for the γ ray of 73 keV. The splitting has the sign of eQVzz, for the ground level's tabulated quadrupole moment Q of +751 mb (Stone, IAEA, INDC(NDS)-0833, 2021).", "By Löwdin's projections in the DFT code, Ir's d orbitals hold 8.02 electrons, and dxy + dx²−y² − (dxz + dyz)/2 − dz² is −0.13, with z along the axis of Vzz. These counts move charge from anions to cations, so they compare only between sites with like neighbours, and to about 0.03 electron. A positive imbalance makes Vzz more positive, but uneven p orbitals, which aren't counted, often outweigh it.", "The isomer shift is against Ir metal, from the density at the nucleus by a straight line that is fitted to the measured shifts of 7 sites. So few sites make the known error itself unsure, and five of them are complex ions, which we calculated in salts of our own choice."]}, "run_times": {"this_property": ["r²SCAN single point with electric field gradients (10 atoms, 2,352 k-points): 1.7 min on 4 vCPUs (Intel Xeon).", "r²SCAN single point with electric field gradients on a coarser k-mesh as a check (10 atoms, 1,152 k-points): 80 s on 4 vCPUs (Intel Xeon).", "r²SCAN single point (10 atoms, 576 k-points): 41 s on 4 vCPUs (AMD EPYC).", "Together these used 15 vCPU-minutes."]}}